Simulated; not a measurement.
{"formula": "Sc6FeP2", "space_group": "Pmc2_1", "property": "Bader charges", "method": {"name": "r²SCAN, with Bader's analysis of the density", "program": "our DFT code", "known_error": "In our tests on over 100 crystals, our DFT code's and VASP's mean charges of an element differed by 0.01 e in the median, and by about 0.3 e at most, in perchlorates, where our DFT code's match a calculation with all the electrons."}, "notes": ["Sites are numbered by element in the order of the structure's list, and are given only where an element's atoms differ by 0.05 e or more.", "A Bader charge is not an oxidation state: in a salt it's usually smaller, and in an alloy it also counts how the atoms share the space.", "Our own script averages the atoms' charges, and gives any maximum of the density on a bond between two like atoms of a non-metal or metalloid to those atoms.", "Electrons between the atoms, as in an electride, count as an atom's unless the density has a maximum there.", "The remaining notes are on the crystal's structure and ground state.", "r²SCAN puts the magnetic metals Cr, Fe and Co too low in energy beside many of their compounds, so one that has been made can seem unstable, most of all where that element is among its competing phases.", "r²SCAN can give a metal moments that are too large, or that the real one lacks, and can choose the wrong order."], "values": {"mean_charges_e": {"Sc": 1.28, "Fe": -3.22, "P": -2.23}, "charges_of_unlike_sites_e": {"Sc1": 1.31, "Sc2": 1.32, "Sc3": 1.38, "Sc4": 1.21, "Sc5": 1.22, "Sc6": 1.23}, "mean_basin_volumes_Å3": {"Sc": 13.1, "Fe": 33.5, "P": 29.7}}, "structure": {"cell": {"a": 3.865, "b": 12.363, "c": 7.185}, "sites": [["Sc", "2a", 0, 0.0407, 0], ["Sc", "2a", 0, 0.2503, 0.37], ["Sc", "2a", 0, 0.4557, 0.9904], ["Sc", "2b", 0.5, 0.1281, 0.6673], ["Sc", "2b", 0.5, 0.2473, 0.0368], ["Sc", "2b", 0.5, 0.3739, 0.6578], ["Fe", "2a", 0, 0.2593, 0.7962], ["P", "2b", 0.5, 0.0824, 0.2919], ["P", "2b", 0.5, 0.4165, 0.2839]], "relaxed_in": "r²SCAN", "starting_structure": "a calculated one from the Alexandria database"}, "ground_state": {"method": "r²SCAN", "program": "our DFT code", "energy_above_hull_meV_per_atom": 57, "magnetic_order": "ferrimagnetic"}, "notes_on_the_results": {"notes": ["The remaining notes are on the crystal's structure and ground state.", "The crystal's relaxation began in space group P-62m with 9 atoms in the primitive cell, and didn't keep that symmetry."]}, "run_times": {"this_property": ["Our DFT code, r²SCAN single point with Bader charges (36 atoms, 156 k-points, spin-polarised): 9.1 min on 16 vCPUs (AMD EPYC)."]}}